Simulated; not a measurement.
{"formula": "TiVZn4", "space_group": "P4/mmm", "property": "orbital make-up of the electronic states", "method": {"name": "r²SCAN, with Löwdin's projections of the states", "program": "our DFT code", "known_error": "In our tests on 61 crystals, our DFT code and VASP agreed within 0.05 eV on a centre and 1 point on a share nine times in ten, but another choice of orbitals often changes a share by 10 to 60% of itself, and typically moves a centre by 0.1 eV, or by 0.3 for an early metal's d and 0.7 for a metal's p."}, "notes": ["Our DFT code projects the states on free atoms' orbitals, made orthogonal by Löwdin's method, and our own script averages over energy, so counts and shares are approximate.", "A shell's centre is the mean energy of the middle 80% of its filled states, over all its element's atoms, and its marks are the means around their 10% and 90% points. Its count includes its share of the bonds, so a formally empty shell has one too.", "In our tests against measurement (in arXiv:1505.05245 and arXiv:2007.11150), r²SCAN put the d states of Zn and Cd 1.6 to 3.2 eV too high.", "Energies are from the Fermi level, and states are counted down to −17 eV. A shell may have gaps between its marks, so its centre is a mean and needn't be a level. Weight in a distant band can pull a mark far out, and the centre too.", "Densities of states are of both spins, and are converged to about 5%, except beside narrow peaks and in dips. Those at the Fermi level are averaged over about 0.1 eV, so beside a steep edge they take in its tail.", "The rest of the states lies in shells that aren't named, such as most elements' outer s, or in no orbital, as between the atoms. Most metals' empty p shells aren't projected on, so their neighbours' counts and shares take in part of that weight.", "The remaining notes are on the crystal's structure and ground state.", "r²SCAN can give a metal moments that are too large, or that the real one lacks, and can choose the wrong order."], "caution": "The crystal's structure or ground state is in some doubt; see the notes after the results.", "structure": {"cell": {"a": 2.747, "c": 11.292}, "sites": [["Ti", "1a", 0, 0, 0], ["V", "1d", 0.5, 0.5, 0.5], ["Zn", "2g", 0, 0, 0.335], ["Zn", "2h", 0.5, 0.5, 0.1749]], "relaxed_in": "r²SCAN", "starting_structure": "a calculated one from the Alexandria database"}, "values": {"filled_shells": {"Ti 3d": {"electrons_per_atom": 3.3, "centre_eV": -1.66, "lower_mark_eV": -4.3, "upper_mark_eV": -0.4}, "V 3d": {"electrons_per_atom": 4.2, "centre_eV": -1.56, "lower_mark_eV": -3.9, "upper_mark_eV": -0.4}, "Zn 3d": {"electrons_per_atom": 10.0, "centre_eV": -7.66, "lower_mark_eV": -8.3, "upper_mark_eV": -7.2}}, "states_at_the_fermi_level_per_eV_per_atom": 0.31, "mean_states_per_eV_per_atom_in_ranges_from_the_fermi_level": {"−1.5 to 0 eV": 0.61, "−0.3 to 0 eV": 0.4, "0 to 0.3 eV": 0.31, "0 to 1.5 eV": 0.63}, "shares_at_the_fermi_level_percent": {"V 3d": 37, "Ti 3d": 35, "Zn 3d": 2, "the rest": 27}, "states_at_the_fermi_level_per_eV_per_atom_of_its_element": {"Ti 3d": 0.64, "V 3d": 0.69, "Zn 3d": 0.008}}, "ground_state": {"method": "r²SCAN", "program": "our DFT code", "energy_above_hull_meV_per_atom": 64, "magnetic_order": "ferrimagnetic"}, "notes_on_the_results": {"notes": ["Within 1.5 eV of the Fermi level the density of states, per eV and atom and averaged over about 0.1 eV, is highest (0.94) at +1.10 eV. Within 1.5 eV of the Fermi level it is lowest (0.30) at +0.05 eV.", "The remaining notes are on the crystal's structure and ground state.", "Its opposed Ti and V moments are equal, as in an antiferromagnet, and it counts as ferrimagnetic only because the cell that was calculated lacks the symmetry that relates their sites in the structure that is given.", "In its magnetic order, a distortion shifts atoms by up to 0.02 Å, which is averaged out in the structure that is given."]}, "run_times": {"this_property": ["Our DFT code, r²SCAN single point with density of states (24 atoms, 208 k-points, 1,176-point k-mesh for the density of states, spin-polarised): 4.0 min on 16 vCPUs (AMD EPYC)."]}}